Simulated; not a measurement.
{"film": "amorphous InGaZnO₄", "defect": "an oxygen vacancy", "method": "Plane-wave PAW DFT in VASP 6.6.1, with the potentials In_d, Ga_d_GW, Zn, O and H, at 450 eV, in a periodic amorphous cell of about 72 metal atoms, made self-consistent at the one k-point (¼, ¼, ¼). Each run begins with a rough one in PBEsol, which in a charged cell gives a BRMIX warning, as it starts from neutral atoms. Every run is a single point at a structure that r²SCAN relaxed in our DFT code, in a cell that a learned potential had quenched. A defect's structure is a minimum from a search about one site. It needn't be the lowest there, nor its charge the stable one. The cell has one defect for about 100 O, and a uniform background cancels any charge. Its O are matched to the perfect film's by the least movement, which also names any vacant site, and a distance from the defect is from the nearest of that site and its H. r²SCAN and LAK are meta-GGAs, and HSE06 is a screened hybrid. A shift is a core electron's binding energy, as XPS sees it, less its element's mean in the perfect cell. An initial-state shift has no hole, and is that of the depth of r²SCAN's 1s level, for the metals too. A shift with the hole comes from the cost in total energy of taking an electron from one atom's O 1s, In 3d, Ga 2p or Zn 2p shell and out of the cell, while the valence electrons relax, without spin, and the atoms and the other core electrons are held. That cost less the 1s level's depth is set against its mean over eight O, or two atoms of that metal, drawn at random from the perfect cell, and the difference is added to the initial-state shift. A defect's cell is aligned with the perfect one on the levels of the half of the atoms that lie furthest from the defect. The atoms described are any hydroxyl's O, the nearest metal to any H on metal and, where electrons are trapped, the nearby metal or pair of metals whose spheres gain most s electrons in r²SCAN. Beside an H, those must also match the metals that hold the electrons in our DFT code. If that leaves no O or no metal, the most changed one is added, which is that within 4 Å whose 1s level the defect moves most, up or down. In, Ga and Zn count as bonded to O within 2.65, 2.35 and 2.5 Å, and to H within 2.45, 2.2 and 2.25, and H to O within 1.3.", "film's_making": "The film is modelled by 8 cubic, periodic and stoichiometric cells of 168 atoms, with no surface and no hydrogen of their own. A learned potential cooled each from a melt, at 10 K/ps from 1,900 to 700 K, at no pressure. r²SCAN relaxed the cells to zero pressure, though a cube keeps a shear stress of about 1 GPa, and aged them: it put a vacancy (neutral, and +2) or a proton at each O, or a hydride beside each metal atom, relaxed, undid that and relaxed again, and kept any form that was over 0.04 eV lower with no O–O or metal–metal bond. A wider search can still find lower ones. A sputtered or ALD film isn't made so, and its structure may differ.", "known_errors": "An initial-state shift can have the wrong sign beside a defect: in our first 450 or so defects, r²SCAN's hole added 0.4 to 1.0 eV at a hydroxyl, and took 0.3 to 1.0 eV from a metal with trapped electrons, 0.2 ± 0.1 from a hydride's metal and 0.1 ± 0.2 from an O beside a vacancy. Beside a charged defect that was alone, with no free carriers, the shifts would be roughly 0.2 eV higher for each positive charge and lower for each negative one, which can be 100% of them, and that isn't added. The few drawn atoms leave the zero of the shifts with a hole unsure by about 0.04 eV, or 8% of a shift of 0.5 eV. In five defects' cells, a cutoff of 600 eV or four k-points moved r²SCAN's shifts by at most 0.01 eV, or 2% of their mean size. Between gases, such shifts were within about 5% of those of PySCF with all electrons, though each metal had only two or three gases. No larger cell was tried, and no second code has repeated a film.", "lab_check": "Against hydroxyls' measured O 1s shifts in eight crystalline hydroxides and oxyhydroxides, r²SCAN's were 14% (0.16 eV) off on average, mostly too small, which passes our bar of 25%. LAK's and HSE06's were 12% off. In amorphous InGaZnO₄, ZnGa₂O₄ and ZnAl₂O₄, seven separations of O 1s from a metal's line, less the same in that metal's own oxide, were 92% (0.23 eV) off in r²SCAN, which misses that bar, though the sources themselves scatter by 0.1 to 0.3 eV. The shifts of metal–metal bonds in GaSe and InSe had the right sign and were 33% too small, but are too few for a test. No shift at a vacancy or a hydride was checked.", "series": "XPS shifts: oxygen vacancies in amorphous InGaZnO₄", "cell": {"name": "cell 8, site 126", "atoms_with_no_defect": "In24 Ga24 Zn24 O96", "side_Å": 12.92, "film's_density_g/cm³": 5.84}, "charge": "0", "metals_about_the_vacant_site_in_the_perfect_film": "Ga2Zn", "atoms_within_4_Å_of_the_defect_or_described_below,_by_their_numbers_in_this_cell,_xyz_in_Å": "the vacant site: 0.00 0.00 0.00; Ga 43: 0.16 -1.10 -0.82; Ga 37: 0.71 1.27 -0.12; O 165: -0.75 2.14 -0.92; O 88: 0.07 -0.61 -2.67; O 87: 1.77 -2.03 -0.71; Zn 61: -1.32 0.90 -2.36; O 127: -1.15 -2.46 -0.88; O 144: 2.18 1.15 -1.43; In 13: 1.36 -1.05 2.38; O 99: -0.41 0.11 2.93; O 100: 1.26 2.33 1.32; O 97: -0.07 -2.41 1.86; O 128: 2.80 0.04 1.30; O 136: -2.90 -0.28 1.19; In 3: -3.02 -1.58 -0.49; In 18: 3.34 -0.72 -0.67; O 113: -3.00 -0.03 -1.89; In 1: -1.87 -1.43 2.71; Zn 56: 1.77 0.33 -3.21; Ga 26: -0.99 -3.67 0.87", "about_this_form": ["The film doesn't go back once this defect is undone, so its changes include a lasting rearrangement."], "atoms": [{"line": "O 1s of atom 88", "is": "the most changed O within 4 Å", "neighbours_(and_how_many_O_each_metal_has)": "Ga at 1.91 Å (3 O), Zn at 2.02 Å (4 O), Zn at 2.07 Å (4 O), Zn at 2.08 Å (4 O)", "from_the_defect_Å": 2.74, "in_the_perfect_film": "Ga at 1.79 Å (4 O), Zn at 1.93 Å (4 O), Zn at 1.94 Å (4 O)", "moved_from_there_Å": 0.44, "initial-state_shift_in_r²SCAN_eV": -0.09, "of_which_the_change_from_the_perfect_film_eV": 0.58, "shift_with_the_hole_eV": {"r²SCAN": -0.34, "LAK": -0.39, "HSE06": -0.39}}, {"line": "Ga 2p of atom 43", "is": "a metal with a share of the trapped electrons", "neighbours": "O at 1.86, 1.89 and 1.91 Å; nearest metal Ga at 2.53 Å", "from_the_defect_Å": 1.38, "in_the_perfect_film": "O at 1.79, 1.84, 1.85 and 1.86 Å; nearest metal Zn at 3.14 Å", "moved_from_there_Å": 0.47, "s_electrons_gained_in_r²SCAN": 0.09, "initial-state_shift_in_r²SCAN_eV": -0.04, "of_which_the_change_from_the_perfect_film_eV": 0.33, "shift_with_the_hole_eV": {"r²SCAN": -0.54, "LAK": -0.6, "HSE06": -0.6}}, {"line": "Ga 2p of atom 37", "is": "a metal with a share of the trapped electrons", "neighbours": "O at 1.87, 1.88 and 1.98 Å; nearest metal Ga at 2.53 Å", "from_the_defect_Å": 1.46, "in_the_perfect_film": "O at 1.84, 1.87, 1.88 and 1.92 Å; nearest metal Zn at 2.82 Å", "moved_from_there_Å": 0.46, "s_electrons_gained_in_r²SCAN": 0.07, "initial-state_shift_in_r²SCAN_eV": 0.04, "of_which_the_change_from_the_perfect_film_eV": -0.13, "shift_with_the_hole_eV": {"r²SCAN": -0.43, "LAK": -0.49, "HSE06": -0.47}}], "other_atoms_within_4_Å": {"columns": "the atom (and its neighbours), its distance from the defect in Å, its initial-state shift in r²SCAN, and the change in that from the perfect film, in eV", "rows": ["O 165 (InGaZn) 2.44 -0.28 -0.39", "O 87 (In2Ga) 2.79 0.04 -0.08", "Zn 61 (4 O) 2.85 0.30 -0.21", "O 127 (InGa2Zn) 2.85 0.12 -0.22", "O 144 (InGaZn2) 2.85 0.17 -0.29", "In 13 (5 O) 2.94 -0.02 -0.04", "O 99 (In2Ga) 2.96 -0.43 0.07", "O 100 (In2Ga) 2.97 0.00 0.06", "O 97 (In2Ga) 3.04 -0.45 0.08", "O 128 (In3) 3.08 -0.10 0.00", "O 136 (In2Ga, was In2GaZn) 3.15 -0.01 -0.55", "In 3 (5 O) 3.45 0.05 -0.36", "In 18 (6 O) 3.48 -0.01 -0.11", "O 113 (InGaZn) 3.54 0.07 -0.32", "In 1 (6 O) 3.59 -0.29 -0.09", "Zn 56 (4 O) 3.68 0.25 0.30", "Ga 26 (5 O) 3.90 -0.01 -0.06"]}, "initial-state_shifts_in_r²SCAN_of_the_cell's_95_O": {"mean_change_from_the_perfect_film_of_the_11_within_4_Å_eV": -0.1, "greatest_eV": {"here": 0.86, "at_the_same_sites_in_the_perfect_film": 0.99}, "number_over_+0.8_eV": {"here": 3, "at_the_same_sites_in_the_perfect_film": 1}}, "mean_seconds_for_one_hole_on_16_vCPUs,_with_the_last_two_starting_from_r²SCAN's_orbitals": {"the start in PBEsol": 295, "r²SCAN": 496, "LAK": 564, "HSE06": 3053}, "run_times": ["r²SCAN ground state, with core levels and field gradients, in VASP, 2 runs (167 to 168 atoms): 492 to 756 s each on 16 vCPUs (AMD EPYC).", "single points with a core hole in r²SCAN, then LAK, then HSE06, in VASP, 3 runs (167 atoms): 3,332 to 5,731 s each on 16 vCPUs (AMD EPYC, Intel Xeon).", "LAK ground state, with core levels and field gradients, in VASP (167 atoms): 633 s on 16 vCPUs (AMD EPYC).", "HSE06 ground state, with core levels and field gradients, in VASP (167 atoms): 4,144 s on 16 vCPUs (AMD EPYC)."]}